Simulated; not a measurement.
{"material": "amorphous Ge₂₆Se₃₈Te₃₆", "family": "selector and phase-change alloys", "design": {"base": "Ge", "second": "Te", "second_percent": 36, "third": "Se", "third_percent": 38, "fourth": null, "fourth_percent": 0}, "nominal_atomic_percent": {"Ge": 26.0, "Se": 38.0, "Te": 36.0}, "method": "One cell of this glass, which learned potentials quenched from the melt and DFT then relaxed. One cell's values scatter about the glass's. The melts were cooled under a load, which was chosen to bring six trial glasses near their measured densities. So fast a quench leaves more disorder than a real glass has, and the composition may really crystallise or unmix. VASP then calculated the cells in r²SCAN+rVV10 at one k-point, without spin. A learned potential proposes how the ions follow a strain or a field, and directions in which it slides are pinned. That can leave one cell's modulus a fifth too high. The moduli are Voigt's averages, an upper bound. Neighbours are counted within 0.4 Å of the sum of their covalent radii but not across four-membered rings, and their means are over the atoms. The mean bond length averages each kind of bond's median. The formation energy is from the elements' crystals and molecules, with no correction. The electrons' responses are plain r²SCAN's. The spectrum is of independent electrons on a finer mesh, with the empty bands raised by HSE06's shift. Tauc's line is fitted where α is 100,000 to 400,000 per cm. The index is at 1550 nm, from that spectrum alone. The index leaves out the defects' absorption, below the Tauc gap or under 0.25 eV in r²SCAN. A nearly gapless cell's index can be a fifth from the others'.", "check_against_measurements": {"summary": "Against measurements on chalcogenide films and glasses, this method's mean error, and its root-mean-square error in a change, were: density 3% low and 4% (32 cases, and 1 with no value); Young's modulus 14% low and 20% (32 cases); index 7% high and 11% (18 cases); dielectric constant κ 4% high and 24% (8 cases, and 2 with no value); Tauc gap 22% low and 29% (27 cases). Over amorphous materials of all sorts, they were 1% high and 2% for 50 bond lengths, and 1% high and 13% for 53 coordination numbers. Between like materials the Tauc gap did no better than predicting no change. There were too few cases to judge dielectric constant κ. No formation energy or thermal conductivity was compared.", "properties": {"density": {"bar": "met", "least_change_taken_as_resolved": "10%"}, "Young's modulus": {"bar": "missed, with an error in a change of 20%, against a bar of 13% and 44% for predicting no change", "least_change_taken_as_resolved": "22%"}, "refractive index": {"bar": "missed, with an error in a change of 11%, against a bar of 3.5% and 22% for predicting no change", "least_change_taken_as_resolved": "13%"}, "mean bond length": {"bar": "missed, with an error in a change of 2.7% among films, against a bar of 2% and 22% for predicting no change", "least_change_taken_as_resolved": "4%"}, "mean coordination number": {"bar": "missed, with an error in a change of 13% (15% among films), against a bar of 10% and 69% for predicting no change", "least_change_taken_as_resolved": "17%"}}, "failed": {"Tauc gap, between like materials": "an error in a change of 29%, against a bar of 9% and 24% for predicting no change"}}, "atoms_in_the_cell": {"Ge": 26, "Se": 38, "Te": 36}, "density_g_per_cm3": 4.736, "youngs_modulus_gpa": 16.404, "mean_coordination": 2.54, "mean_bond_length_angstrom": 2.517, "formation_energy_ev_per_atom": -0.075, "refractive_index": 3.228, "tauc_gap_ev": 1.128, "bulk_modulus_gpa": 13.249, "shear_modulus_gpa": 6.34, "hse06_gap_between_levels_at_gamma_ev": 0.697, "failures": ["It gave no response to a field. Its ε∞ was very uneven or far too large, as a level in the gap can make it, and is left out."], "structure_from_the_learned_potential": {"cubic_cell_side_angstrom": 14.788, "positions_angstrom": {"Ge": [[8.211, 8.664, 6.4], [2.157, 3.839, 2.909], [2.763, 11.295, 14.635], [9.999, 3.053, 1.457], [0.283, 13.098, 5.827], [1.999, 4.414, 7.872], [13.697, 6.036, 12.61], [9.07, 9.88, 3.758], [10.047, 14.734, 14.439], [6.308, 14.42, 8.103], [11.061, 8.234, 11.178], [5.239, 13.622, 13.518], [0.512, 0.914, 3.416], [3.506, 6.511, 10.501], [1.591, 12.605, 8.892], [7.176, 5.466, 7.46], [7.302, 1.224, 11.272], [13.472, 12.995, 0.172], [1.171, 10.774, 2.304], [10.0, 0.163, 7.706], [12.771, 12.397, 8.46], [9.782, 11.626, 1.289], [4.714, 4.738, 5.739], [2.305, 11.607, 5.449], [1.84, 13.921, 12.166], [7.743, 0.739, 0.263]], "Se": [[11.874, 2.707, 2.887], [3.338, 2.978, 6.524], [2.108, 9.226, 0.766], [4.806, 11.269, 13.455], [12.275, 14.709, 8.388], [0.295, 3.165, 4.179], [0.952, 11.924, 13.226], [6.518, 9.644, 7.704], [11.063, 13.661, 1.586], [3.334, 4.245, 9.83], [1.063, 14.486, 7.581], [9.995, 10.148, 5.911], [6.883, 13.698, 11.805], [1.387, 9.682, 4.392], [6.121, 13.955, 0.916], [9.175, 6.751, 7.438], [9.638, 0.038, 5.375], [11.009, 2.104, 14.266], [7.541, 8.125, 4.163], [8.138, 1.813, 2.31], [8.741, 8.517, 11.355], [14.44, 11.947, 10.113], [5.152, 6.665, 7.067], [13.723, 11.351, 2.017], [2.659, 12.619, 1.827], [0.525, 4.606, 11.657], [7.955, 11.747, 2.807], [2.699, 0.304, 4.122], [6.027, 1.813, 9.404], [8.487, 13.595, 8.9], [3.348, 0.267, 13.605], [10.886, 11.177, 9.182], [13.474, 11.417, 6.426], [2.668, 10.873, 7.671], [6.967, 3.964, 5.614], [10.85, 9.684, 2.202], [3.261, 13.273, 10.39], [13.654, 14.447, 4.53]], "Te": [[3.983, 3.866, 14.503], [5.736, 5.701, 0.698], [14.374, 3.398, 7.995], [9.208, 5.506, 1.541], [14.632, 0.585, 0.933], [11.451, 6.591, 4.06], [3.398, 5.91, 3.851], [13.888, 7.007, 5.675], [9.84, 2.011, 10.993], [14.521, 0.549, 11.663], [11.498, 5.656, 11.211], [9.811, 2.681, 8.369], [13.689, 6.279, 2.223], [3.726, 1.846, 2.301], [4.676, 11.883, 4.315], [12.131, 8.928, 8.933], [6.059, 7.281, 10.495], [6.867, 2.633, 13.451], [12.951, 5.744, 7.959], [1.913, 6.933, 6.954], [7.749, 8.725, 0.39], [7.01, 4.766, 9.996], [12.095, 9.545, 13.177], [9.025, 6.89, 13.618], [11.0, 3.939, 4.892], [2.672, 6.942, 12.895], [1.462, 5.007, 0.697], [1.494, 7.826, 9.527], [5.013, 7.973, 14.04], [12.303, 5.524, 14.745], [6.53, 11.917, 6.346], [9.082, 11.169, 13.598], [7.076, 0.226, 5.552], [14.553, 8.492, 12.568], [10.665, 13.28, 12.44], [0.397, 2.656, 13.414]]}}, "structure_relaxed_by_dft": {"cubic_cell_side_angstrom": 14.925, "positions_angstrom": {"Ge": [[8.181, 8.719, 6.518], [2.129, 3.793, 3.06], [2.932, 11.475, 14.607], [9.976, 3.049, 1.395], [0.275, 13.125, 5.806], [1.773, 4.566, 7.97], [13.672, 5.891, 13.0], [9.224, 10.093, 3.943], [10.135, 14.83, 14.522], [6.419, 14.608, 8.099], [11.158, 8.342, 11.466], [5.345, 13.777, 13.516], [0.529, 0.774, 3.3], [3.501, 6.667, 10.491], [1.625, 12.669, 8.86], [6.991, 5.47, 7.681], [7.494, 1.259, 11.365], [13.878, 13.166, 14.721], [1.293, 10.892, 2.098], [10.107, 0.057, 7.697], [12.917, 12.459, 8.5], [9.974, 11.849, 1.415], [4.53, 4.777, 5.911], [2.31, 11.687, 5.372], [1.971, 14.068, 12.105], [7.824, 0.661, 0.197]], "Se": [[11.812, 2.811, 2.94], [3.018, 3.063, 6.586], [2.365, 9.377, 0.585], [4.925, 11.422, 13.377], [12.396, 14.763, 8.373], [0.153, 3.015, 4.059], [1.064, 12.088, 13.207], [6.424, 9.773, 7.704], [11.245, 13.864, 1.519], [3.262, 4.394, 9.812], [1.067, 14.543, 7.549], [10.017, 10.201, 6.164], [7.002, 13.852, 11.812], [1.301, 9.824, 4.22], [6.163, 14.027, 0.818], [9.0, 6.774, 7.636], [9.763, 14.72, 5.369], [11.026, 2.12, 14.354], [7.715, 8.264, 4.209], [8.213, 1.707, 2.278], [8.838, 8.734, 11.558], [14.628, 12.048, 10.128], [5.041, 6.751, 7.171], [14.014, 11.457, 1.59], [2.76, 12.773, 1.673], [0.472, 4.82, 11.756], [8.115, 11.944, 2.927], [2.672, 0.201, 4.144], [6.18, 1.963, 9.569], [8.555, 13.672, 8.901], [3.437, 0.296, 13.566], [11.073, 11.256, 9.383], [13.595, 11.455, 6.463], [2.646, 10.918, 7.602], [6.731, 3.873, 5.889], [11.117, 10.038, 2.504], [3.35, 13.287, 10.333], [13.815, 14.38, 4.39]], "Te": [[4.61, 4.382, 0.679], [5.325, 6.953, 1.364], [14.312, 3.511, 8.015], [9.075, 5.488, 1.442], [14.807, 0.638, 0.811], [11.471, 6.752, 3.886], [3.16, 5.98, 4.072], [13.869, 7.153, 5.922], [10.008, 2.002, 10.942], [14.77, 0.498, 11.473], [11.41, 5.741, 11.682], [9.814, 2.574, 8.296], [13.774, 6.515, 2.339], [3.986, 1.973, 2.763], [4.711, 11.892, 4.27], [12.274, 8.966, 9.199], [5.994, 7.579, 10.394], [6.88, 2.516, 13.55], [12.85, 5.827, 8.118], [1.694, 7.142, 7.118], [7.99, 8.968, 0.607], [6.747, 4.783, 10.209], [12.182, 9.589, 13.54], [8.982, 7.023, 13.87], [11.113, 4.157, 4.927], [3.021, 6.795, 13.029], [1.81, 4.718, 0.639], [1.39, 7.978, 9.766], [5.611, 7.727, 13.584], [13.369, 4.606, 0.392], [6.486, 12.036, 6.366], [9.23, 11.255, 13.877], [7.252, 0.237, 5.536], [14.603, 8.272, 13.266], [10.793, 13.359, 12.541], [0.521, 2.612, 13.184]]}}, "run_times": ["melt and quench on a learned NEP in LAMMPS, and an anneal on PET-MAD-S 1.6, 6 runs (100 atoms): 709 to 815 s each on 4 vCPUs (Intel Xeon).", "r²SCAN+rVV10 relaxation in VASP, 6 runs (100 atoms): 393 to 2,491 s each on 16 vCPUs (AMD EPYC, Intel Xeon).", "r²SCAN response to a field in VASP, 3 runs (100 atoms): 2,016 to 7,614 s each on 16 vCPUs (AMD EPYC, Intel Xeon).", "r²SCAN+rVV10 force constants in VASP, 3 runs (100 atoms): 587 to 765 s each on 16 vCPUs (Intel Xeon).", "r²SCAN+rVV10 elastic constants in VASP, 6 runs (100 atoms): 893 to 1,590 s each on 16 vCPUs (AMD EPYC).", "HSE06 levels in VASP, 4 runs (100 atoms): 153 to 270 s each on 16 vCPUs (AMD EPYC, Intel Xeon).", "r²SCAN optical spectrum in VASP, 4 runs (100 atoms): 641 to 895 s each on 16 vCPUs (AMD EPYC, Intel Xeon).", "r²SCAN response to a field in VASP, with no result: 5,941 s on 16 vCPUs (AMD EPYC)."]}